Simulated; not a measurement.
{"formula": "Y4Ag3Sn", "space_group": "I4/mmm", "property": "optical response and colour of a metal", "method": {"name": "r²SCAN", "program": "dft", "known_error": "In our tests on 21 metals, its reflectance near 633 nm missed the measured one by 4 percentage points in the median, but by 19 to 28 in copper, TiN and AuAl₂, and in an earlier test by 38 in VN."}, "notes": ["The spectrum is that of independent particles, without local fields or spin–orbit coupling. The free electrons' damping isn't calculated, but taken as 0.1 eV. The transitions between bands are smeared by 0.1 eV, and their lifetimes, which would smooth peaks and dips, are left out.", "A reflectance is a flat surface's at normal incidence, and the colour is that of its mirror reflection in daylight. They and ε are means over polarisations. The film is free-standing and has that mean ε, and the sunlight is AM1.5G. The sphere is far smaller than the wavelength, and a value for a range is a mean over photon energy. The dip is the lowest clear local minimum from 390 to 750 nm, and its place is only rough.", "r²SCAN puts the filled d bands of Ag too high, so any transitions from them begin too low, in a true metal by some tenths of an eV.", "The lowest plasmon is taken as the first energy at which ε₁ rises through zero with an ε₂ under 2, or under 5 if that zero is sharp. The strongest peak of energy loss can lie far higher. Over 8 eV ε₁ often grazes zero, so the plasmon can be many eV wide, and another zero could have counted. Its energy hasn't been tested against measurement."], "values": {"unscreened_plasma_energy_of_free_electrons_eV": 3.1, "least_unscreened_plasma_energy_over_polarisations_eV": 2.93, "polarisation_of_plasmon_and_onset": "along c", "lowest_plasmon_eV": 11.66, "interband_onset_eV": null, "reflectance_percent": {"450 nm": 39, "550 nm": 47, "633 nm": 50, "650 nm": 51}, "permittivity_at_633_nm": {"ε1": -1.1, "ε2": 14}, "dip_in_reflectance": {"wavelength_nm": 440, "reflectance_percent": 39}, "interband_ε2": {"0.5 eV": 68, "0.75 eV": 24, "1 eV": 18, "1.25 eV": 20, "1.5 eV": 17, "2 eV": 13, "3 eV": 10, "5 eV": 6.8}, "plasmonic_quality_−ε1/ε2_at_633_nm": 0.08, "colour_CIELAB": {"L*": 74, "a*": 0, "b*": 8, "C*": 8}, "sunlight_absorbed_by_an_opaque_piece_percent": 48, "daylight_through_a_10_nm_film_percent": 35, "width_of_hyperbolic_range_eV": 0.0, "absorption_of_a_small_sphere_in_water_um2_per_um3": {"400 to 700 nm": 21, "700 to 1350 nm": 7.4}, "mean_interband_ε2_from_800_to_2500_nm": 25}, "structure": {"cell": {"a": 5.161, "c": 14.801}, "sites": [["Y", "8g", 0, 0.5, 0.1291], ["Ag", "2a", 0, 0, 0], ["Ag", "4e", 0, 0, 0.2443], ["Sn", "2b", 0, 0, 0.5]], "relaxed_in": "r²SCAN", "starting_structure": "a calculated one from the Alexandria database"}, "ground_state": {"method": "r²SCAN", "program": "dft", "energy_above_hull_meV_per_atom": 47, "magnetic_order": "none"}, "notes_on_the_results": {"notes": ["The free electrons' plasma energy is 3.10 eV (2.9 across c and 3.4 along c). The plasmon is given for light polarised along c, where the crystal conducts best. That polarisation's ε₁ first rises through zero at 1.04 eV, but with an ε₂ of 14 that is too damped to count as a plasmon. The lowest zero that is sharp, or has little loss, is the plasmon at 11.66 eV.", "For light polarised along c, the ε₂ of the transitions between bands is already over 1 at 0.3 eV, the lowest energy that is looked at, so no onset is given. A clear window, in which it stays under 1 just above the plasmon, is looked for only where the plasmon lies under 5 eV.", "At 633 nm, by axis, ε is −2.6 + 13i across c and 2.0 + 15i along c. Depending on the polarisation, it reflects 52% across c and 46% along c, a contrast of 5 points by the unrounded values.", "The absorption of a small sphere of it in water has no strong, clear peak between 0.5 and 5 eV, but rises to 63 μm² per μm³ by 5 eV. The sphere's plasmon needs ε₁ near −3.5 and a small ε₂.", "From 1.05 eV to 2.34 eV, ε₁ is negative for one polarisation and positive for another, and that is the widest of several such stretches. But to count as hyperbolic it has to be larger in size than ε₂ in both, and no such range is 0.05 eV wide. Within that stretch it comes nearest at 1.48 eV, where ε is −4.8 + 19i across c and 6.0 + 16i along c."]}, "run_times": {"this_property": ["r²SCAN single point with independent-particle optics (8 atoms, 288 k-points, 144-point k-mesh for the optics, 133 bands, k·p interpolation between the k-points): 44 s on 4 vCPUs (AMD EPYC)."]}}